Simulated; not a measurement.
{"formula": "C7H8N2", "space_group": "I-4", "property": "effective masses", "method": {"name": "r²SCAN+rVV10 without spin–orbit coupling or phonons, as the bare bands' conductivity masses, averaged over each edge's carriers at 300 K", "program": "The DFT code and BoltzTraP2 26.3.1"}, "notes": ["A carrier's mass is the harmonic mean over directions.", "The distance to the next band is the least at one k-point, among the states within 0.1 eV of the edge.", "A density-of-states mass gives the effective density of states at 300 K, and can lie under the conductivity mass where a band isn't parabolic.", "Values are capped at 50 mₑ. A heavier mass is only rough, and the interpolation's noise can make it far too light.", "Coordinates of k are in the reciprocal axes of the conventional cell.", "The remaining notes are on the crystal's structure and ground state.", "In a crystal of molecules, the gap in r²SCAN+rVV10 was typically 35 to 45% narrower than by G₀W₀ in our tests."], "caution": "Some of these results are doubtful; see the notes after them.", "values": {"electron_mass_mₑ": 6.8, "electron_masses_by_direction_mₑ": {"in the ab plane": 5.6, "along c": 12}, "electron_density_of_states_mass_mₑ": 8.8, "effective_density_of_conduction_states_at_300_K_per_cm3": 6.6e+20, "conduction_bottom_at": "near k = (1, 0, 0.4)", "distance_to_the_next_conduction_band_eV": 0.05, "hole_mass_mₑ": 29, "hole_masses_by_direction_mₑ": {"in the ab plane": "over 50", "along c": 13}, "hole_density_of_states_mass_mₑ": 23, "effective_density_of_valence_states_at_300_K_per_cm3": 2.7e+21, "valence_top_at": "near k = (1, 0, 0.11)", "distance_to_the_next_valence_band_eV": 0.0}, "structure": {"cell": {"a": 15.231, "c": 5.197}, "sites": [["C", "8g", 0.0868, 0.2102, 0.1549], ["C", "8g", 0.0817, 0.8567, 0.6305], ["C", "8g", 0.0975, 0.1198, 0.1665], ["C", "8g", 0.1151, 0.3608, 0.3213], ["C", "8g", 0.1221, 0.264, 0.3464], ["C", "8g", 0.1348, 0.8221, 0.4378], ["C", "8g", 0.1674, 0.2254, 0.5513], ["H", "8g", 0.0111, 0.848, 0.6212], ["H", "8g", 0.0241, 0.6247, 0.9813], ["H", "8g", 0.0396, 0.596, 0.3949], ["H", "8g", 0.0518, 0.24, -0.004], ["H", "8g", 0.0711, 0.0791, 0.0139], ["H", "8g", 0.1166, 0.6269, 0.7837], ["H", "8g", 0.1057, 0.7865, 0.2789], ["H", "8g", 0.1966, 0.266, 0.6999], ["N", "8g", 0.0909, 0.6283, 0.965], ["N", "8g", 0.0986, 0.3935, 0.0944]], "relaxed_in": "r²SCAN+rVV10", "starting_structure": "a measured one from the Crystallography Open Database"}, "ground_state": {"method": "r²SCAN+rVV10", "program": "dft", "energy_above_hull_meV_per_atom": 145, "magnetic_order": "none"}, "notes_on_the_results": {"notes": ["The conduction band comes within 0.02 eV of its bottom at a point near k = (1, 0, 0.11) too.", "Holes, whose edge lies at a point near k = (1, 0, 0.11): 83 mₑ in the ab plane and 12.9 along c, with a harmonic mean of 29.4. Their density-of-states mass, with all bands and valleys, is 22.7 mₑ. At the edge's own wavevector, the next band lies 0.05 eV lower. Among the states within 0.1 eV of the edge, that vertical distance falls to zero.", "HSE06 puts the valence top at zone-boundary point k = (1, 0, 0), so the holes' masses may differ from these.", "The remaining notes are on the crystal's structure and ground state.", "Its volume ends 8% smaller than in the measured structure from which it began. The calculation leaves out thermal and zero-point expansion."], "on_the_method": {"known_error": "We have no test on crystals of molecules or on bands as narrow as its electrons' and holes', whose masses depend strongly on the functional, and whose real carriers often hop as small polarons."}}, "run_times": {"this_property": ["r²SCAN+rVV10 single point with band energies, 6 runs (68 atoms, 24 k-points): from 15 s (bands at 1 k-point) to 1.9 min (bands at 320 k-points) on 16 vCPUs (Intel Xeon), summing to 6.3 min.", "BoltzTraP2, band interpolation and Boltzmann transport (68 atoms, 12 bands, 213 irreducible k-points): 4 s on 4 vCPUs (AMD EPYC).", "Together these used 1.7 vCPU-hours."]}}